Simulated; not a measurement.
{"formula": "Fe3Se4", "space_group": "P-1", "property": "orbital make-up of the electronic states", "method": {"name": "r²SCAN, with Löwdin's projections of the states", "program": "our DFT code", "known_error": "In our tests on 61 crystals, our DFT code and VASP agreed within 0.05 eV on a centre and 1 point on a share nine times in ten, but another choice of orbitals often changes a share by 10 to 60% of itself, and typically moves a centre by 0.1 eV, or by 0.3 for an early metal's d and 0.7 for a metal's p."}, "notes": ["Our DFT code projects the states on free atoms' orbitals, made orthogonal by Löwdin's method, and our own script averages over energy, so counts and shares are approximate.", "A shell's centre is the mean energy of the middle 80% of its filled states, over all its element's atoms, and its marks are the means around their 10% and 90% points. Its count includes its share of the bonds, so a formally empty shell has one too.", "Energies are from the Fermi level, and states are counted down to −12 eV, or −17 for Se 4p. A shell may have gaps between its marks, so its centre is a mean and needn't be a level. Weight in a distant band can pull a mark far out, and the centre too.", "Densities of states are of both spins, and are converged to about 5%, except beside narrow peaks and in dips. Those at the Fermi level are averaged over about 0.1 eV, so beside a steep edge they take in its tail.", "The rest of the states lies in shells that aren't named, such as most elements' outer s, or in no orbital, as between the atoms. Most metals' empty p shells aren't projected on, so their neighbours' counts and shares take in part of that weight.", "These states are calculated without spin–orbit coupling, which would split Se 4p.", "The remaining notes are on the crystal's structure and ground state.", "Without a U, r²SCAN can turn an insulating sulfide or selenide with moments into a metal, as r²SCAN did GaV₄S₈ in our tests, though most such metals had no gap in HSE06 either.", "r²SCAN can give a metal moments that are too large, or that the real one lacks, and can choose the wrong order."], "caution": "The crystal's structure or ground state is in some doubt; see the notes after the results.", "values": {"filled_shells": {"Fe 3d": {"electrons_per_atom": 6.5, "centre_eV": -3.54, "lower_mark_eV": -5.3, "upper_mark_eV": -1.1}, "Se 4p": {"electrons_per_atom": 4.6, "centre_eV": -3.56, "lower_mark_eV": -5.9, "upper_mark_eV": -1.1}}, "states_at_the_fermi_level_per_eV_per_atom": 0.31, "mean_states_per_eV_per_atom_in_ranges_from_the_fermi_level": {"−1.5 to 0 eV": 0.56, "−0.3 to 0 eV": 0.3, "0 to 0.3 eV": 0.55, "0 to 1.5 eV": 0.96}, "shares_at_the_fermi_level_percent": {"Fe 3d": 48, "Se 4p": 48, "the rest": 4}, "states_at_the_fermi_level_per_eV_per_atom_of_its_element": {"Fe 3d": 0.35, "Se 4p": 0.26}}, "structure": {"cell": {"a": 6.545, "b": 6.56, "c": 6.767, "alpha": 95.36, "beta": 90.29, "gamma": 93.77}, "sites": [["Fe", "2i", 0.0425, 0.2262, 0.4057], ["Fe", "2i", 0.1043, 0.4475, 0.8162], ["Fe", "2i", 0.276, 0.5875, 0.4502], ["Se", "2i", 0.127, 0.8575, 0.2801], ["Se", "2i", 0.2301, 0.374, 0.1289], ["Se", "2i", 0.2721, 0.7761, 0.7792], ["Se", "2i", 0.3584, 0.2754, 0.6127]], "relaxed_in": "r²SCAN", "starting_structure": "a calculated one from the Open Quantum Materials Database"}, "ground_state": {"method": "r²SCAN", "program": "our DFT code", "energy_above_hull_meV_per_atom": 108, "magnetic_order": "ferrimagnetic"}, "notes_on_the_results": {"notes": ["Within 1.5 eV of the Fermi level the density of states, per eV and atom and averaged over about 0.1 eV, is highest (1.60) at +1.00 eV. It stays above half of that from +0.63 to +1.48 eV. Within 1.5 eV of the Fermi level it is lowest (0.29) at −0.10 eV.", "The remaining notes are on the crystal's structure and ground state.", "The crystal's relaxation began in space group R-3 with 14 atoms in the primitive cell, and didn't keep that symmetry.", "Another structure of this formula, one built by analogy with a form of Co₃Se₄, in space group Fd-3m, lies 51 meV per atom below the crystal.", "Another structure of this formula, a measured one (COD 1527086) in space group C2/m, lies 12 meV per atom below the crystal.", "Against the structure on which the magnetic orders were first compared, the lowest one's relaxation strains the crystal by up to 6.1% and shifts atoms by up to 0.27 Å."]}, "run_times": {"this_property": ["Our DFT code, r²SCAN single point with density of states (14 atoms, 6×6×6 k-mesh, 10×10×10 k-mesh for the density of states, spin-polarised): 15 min on 16 vCPUs (Intel Xeon)."]}}